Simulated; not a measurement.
{"reaction": "[Pt(NH₂OH)(H₂O)₃]²⁺ ⇌ [Pt(NH₂OH)(OH)(H₂O)₂]⁺ + H⁺", "what": "Loss of a proton from Pt(II) with 1 × hydroxylamine, at a net charge of +2", "ligand": {"name": "hydroxylamine", "as_a_neutral_molecule": "NH₂OH", "SMILES_without_its_movable_protons,_and_with_its_donors_numbered": "[NH2:1][O-:2]"}, "about": "An equilibrium in water at 25 °C and infinite dilution, of the sort that decides what wet etches, cleans and polishes dissolve and keep in solution. A complex here has one central atom, and is given in its lowest form found, with whatever number of bound waters that has. Ions and ligands are crossed to fill series, so many of these species would really precipitate, polymerise or react further, or form too slowly to be seen, and none of that is considered.", "series": ["Loss of a proton from M(II) with 1 × hydroxylamine, at a net charge of +2", "Loss of a proton from Pt(II) with 1 × L, at a net charge of +2", "Loss of a proton from Pt(II) with n × hydroxylamine, at a net charge of +2", "Loss of a proton from Pt(II) with 1 × hydroxylamine, at a net charge of q"], "method": {"solvent": "There are two models of the water, both inside a continuum. The fuller one gives each solute 12 explicit outer waters, beyond any that are bound to its centre. The other has no outer waters. The continuum has no hydrogen bonds, and hydrates small or highly charged ions too weakly, so without outer waters a reaction that neutralises charge is often too favourable by many powers of ten.", "structures": "The learned potential OrbMol-v2, with a cheap continuum and corrections from DFT, searched the number of bound waters, the donors, the protons' places, the shape and the conformation. The lowest forms were then relaxed in B3LYP-D4 by PySCF, in C-PCM water with SMD's radii, with def2-SVP on H to F, def2-TZVP on heavier atoms (less the main groups' f functions), and diffuse functions on N, chalcogens and halogens. They were ranked by their free energy in ωB97M-V, the main method, less 8 kJ/mol for each bound water, which is our estimate of its gain from outer waters. The lowest was given outer waters, as were any close second and any likely form with one or two more bound waters, which may last only among outer ones. The lowest of those was then taken, by that method and the potential's vibrations, or by DFT's own where those were in doubt. It's used in every method. The model with no outer waters uses the form from which that cluster was begun, which needn't be its own lowest. Except under its clusters, a species is described below as it is with no outer waters.", "outer_waters": "The learned potential searched about 250 arrangements of the outer waters on that form, and B3LYP-D4 relaxed the whole of the likeliest cluster in which the solute keeps its protons and ligands. Its vibrations are from one-sided differences of DFT's forces, less the potential's estimate of their anharmonic error. A solute X has the chemical potential of X(H₂O)₁₂, less that of (H₂O)₁₂ at a twelfth of the liquid's concentration. One minimum so stands for the liquid's many arrangements. Bound waters may come off as it relaxes, which leaves more than 12 outer ones, and those further ones are subtracted at water's own chemical potential. The solute's conformation isn't searched again among the waters, so it may keep an inner hydrogen bond that they would really open. A free ligand, or an ion with only water's ligands, usually has the mean of two or three independent searches. Any CCSD(T) value with outer waters is ωB97M-V's, plus what CCSD(T) changes in the reaction without them, in which each proton is for this counted as H₃O⁺ less H₂O. There is none if a species has another form among the waters.", "free_energies": "All methods share the terms for nuclear motion: a rigid rotor with B3LYP-D4's unscaled harmonic vibrations, from differences of its forces, with Grimme's free-rotor entropy for modes under about 100 cm⁻¹. Small imaginary wavenumbers, which waters' nearly free turns often give, count as real. The terms include the spin's multiplicity and the symmetry number, which for a complex and its clusters is that of its donors on the nearest ideal polyhedron, halved if it's chiral and its ligand isn't. A linear complex has the whole molecule's, if that is larger. Other forms, conformers and orbital degeneracy aren't counted. Solutes are at 1 mol/L, and water is the pure liquid.", "energies": "Final energies are single points by PySCF, in the def2-TZVPD basis with density fitting, in SMD's continuum of water at 25 °C, with SMD18's radii for Br and I and at least 2 Å for each metal. Elements past Kr have def2's scalar-relativistic core potentials, and there is no other relativity, no spin–orbit coupling and no counterpoise correction. The second continuum is C-PCM, with 1.2 times the van der Waals radii (1.32 Å for H, and at least 2.4 Å for metals) and no surface tensions. The values in a vacuum are on the same structures. There most ions with two or more negative charges don't bind their last electrons, which only the basis holds in. CCSD(T) is a composite estimate of its basis limit in a vacuum, with ωB97M-V's solvation energy added: Hartree–Fock in quadruple zeta, MP2's correlation extrapolated from triple and quadruple zeta (both by PySCF), and Psi4's DLPNO-CCSD(T) less its local MP2 in triple zeta, with its normal cut-offs, but for a tight one on pairs and looser ones on triples. The bases are jun-cc-pV(n+d)Z for H, B to F and Al to Cl, cc-pwCVnZ for the d block, and aug-cc-pwCVnZ less its highest diffuse shell for the heavier p block, with core potentials from Cu on. The d block's outer cores and the heavier p block's d shells are correlated, and other cores are frozen. On 14 small reactions of ours, the local approximation was 0.014 eV (0.6% of their mean size) from canonical CCSD(T) on average, and at most 0.04 eV (3%), and bound every complex a little too weakly.", "water": "With outer waters, a water molecule's chemical potential is the step from (H₂O)₁₂ to (H₂O)₁₃, by the means of about 16 searches of each. Without them, it's that of one molecule in the continuum, at 55.34 mol/L.", "protons": "With outer waters, the proton's chemical potential is calculated, as the step from (H₂O)₁₂ to H⁺(H₂O)₁₂. Without them it isn't calculated: its hydration free energy is −1112.5 kJ/mol, which Tissandier and colleagues derived from measurements (as given by Kelly, Cramer and Truhlar, J. Phys. Chem. B 111, 408).", "properties": "Charges, spins and Wiberg's bond orders are of ωB97M-V's orbitals in SMD, in intrinsic atomic orbitals that are built on the free atoms' Hartree–Fock orbitals. The frontier levels are that calculation's too, where the lowest empty one is often a diffuse state, and the dipole is about the centre of mass.", "tests": "Of 464 species that were searched again with twice the starts, 13 came out over 14 kJ/mol lower with outer waters, which is 2.5 powers of ten in a constant, and 13 as much higher. The largest fall was 25 kJ/mol. Of 925 searches of outer waters on ions that had several, 1 ended over 25 kJ/mol above their middle one, or the lower of two. Such a stray is left out, but wouldn't be noticed in a complex with a ligand, which nearly always has only one. In 189 reactions with no outer waters, ωB97M-V/def2-QZVPPD was 2.9 kJ/mol from the main method on average (4.2% of their free energies' mean size). In 189 reactions with no outer waters, ωB97M-V by Psi4 was 0.9 kJ/mol from the main method on average (1.3% of their free energies' mean size).", "runs": "The runs below include those on rival forms, whose warnings needn't apply to the forms that are used."}, "results": [{"model": "with 12 outer waters", "equation": "[Pt(NH₂OH)(H₂O)₃]²⁺ ⇌ [Pt(NH₂OH)(OH)(H₂O)₂]⁺ + H⁺", "known_error": "Against 183 pKa values of complexes and oxoacids that were measured, or follow from measured constants, ωB97M-V's values with 12 outer waters were 1.6 powers of ten off on average (26% of their mean size), with a mean error of −0.3. The other methods' average misses were: PBE0-D3(BJ) 2.2, r²SCAN-D4 2.6, CCSD(T) 2.1 (on 81). Between like-charged cases that differ only in the ion or the ligand, the 1548 changes were off by 55% of their measured mean size, and 90% of the 1221 of a power of ten or more had the right sign. Within one oxidation state, the 563 changes were off by 80% of their measured mean size, and 85% of the 362 of a power of ten or more had the right sign. The check of ωB97M-V, whose marks were 2 powers of ten, 50% and 85%, was missed. For the 27 with this case's charges, the mean error was −0.4, with a standard deviation of 1.6. Too few have this ion or this ligand to give an error for those.", "scatter": "Independent searches of one solute's outer waters scatter by about 6 kJ/mol, which here is a standard deviation of about 1.4 in the value.", "pKa": {"ωB97M-V": 0.5, "PBE0-D3(BJ)": 0.3, "r²SCAN-D4": -0.8, "CCSD(T)": -0.4}, "agreement": "The 4 methods differ in sign, and span 1.3. They share the structures and the model of the water, whose errors aren't in that spread."}, {"model": "with no outer waters", "equation": "[Pt(NH₂OH)(H₂O)₃]²⁺ ⇌ [Pt(NH₂OH)(OH)(H₂O)₂]⁺ + H⁺", "known_error": "Against 184 pKa values of complexes and oxoacids that were measured, or follow from measured constants, ωB97M-V's values with no outer waters were 3.7 powers of ten off on average (61% of their mean size), with a mean error of −1.6. The other methods' average misses were: PBE0-D3(BJ) 3.7, r²SCAN-D4 3.6, LC-ωPBE-D3(BJ) 3.8, CCSD(T) 4.3 (on 98). Between like-charged cases that differ only in the ion or the ligand, the 1583 changes were off by 91% of their measured mean size, and 87% of the 1256 of a power of ten or more had the right sign. Within one oxidation state, the 564 changes were off by 118% of their measured mean size, and 85% of the 363 of a power of ten or more had the right sign. The check of ωB97M-V, whose marks were 2 powers of ten, 50% and 85%, was missed. For the 27 with this case's charges, the mean error was −3.1, with a standard deviation of 2.6. Too few have this ion or this ligand to give an error for those.", "pKa": {"ωB97M-V": -3.7, "PBE0-D3(BJ)": -2.0, "r²SCAN-D4": -3.4, "LC-ωPBE-D3(BJ)": -1.0, "CCSD(T)": -2.9}, "agreement": "The 5 methods agree in sign, and span 2.7, or 73% of ωB97M-V's value. They share the structures and the model of the water, whose errors aren't in that spread.", "in_another_continuum": {"ωB97M-V in C-PCM": -8.8}}], "free_energy's_parts_kJ_per_mol": {"ωB97M-V energy in a vacuum": 522.9, "ωB97M-V SMD solvation": 620.3, "the protons' cited hydration": -1112.5, "B3LYP-D4 nuclear motion, with spin and symmetry": -51.6, "total with no outer waters": -20.9, "ωB97M-V change to the model with outer waters": 23.5, "total with 12 outer waters": 2.6}, "species": [{"species": "[Pt(NH₂OH)(H₂O)₃]²⁺", "spin": "singlet", "spins_tried": ["singlet"], "coordination_number": 4, "shape": "square planar", "opposite_each_other": ["H₂O and H₂O", "H₂O and amine N of NH₂OH"], "bonds_to_the_centre": [{"donor": "amine N of NH₂OH", "B3LYP-D4_lengths_Å": [2.014], "ωB97M-V_bond_orders": [0.53]}, {"donor": "H₂O", "B3LYP-D4_lengths_Å": [2.045, 2.048, 2.084], "ωB97M-V_bond_orders": [0.37, 0.37, 0.3]}], "ωB97M-V_charges_e": {"Pt": 0.91, "NH₂OH": 0.38, "H₂O, on average": 0.24}, "the_ligands'_movable_protons_are_on": {"O on N": 1}, "most_positive_proton": {"on": "O", "ωB97M-V_charge_e": 0.46, "B3LYP-D4_bond_length_Å": 0.976}, "ωB97M-V_levels_eV": {"highest filled": -10.201, "lowest empty": 0.258}, "ωB97M-V_dipole_D": 4.87, "ωB97M-V_SMD_solvation_energy_kJ_per_mol": -955.7, "CCSD_T1_diagnostic": 0.0144, "B3LYP-D4_zero_point_energy_kJ_per_mol": 319.7, "symmetry_number": 2, "searched": {"relaxations by the learned potential": 528, "constitutions ranked by DFT": 24, "forms that DFT began to relax": 5}, "B3LYP-D4_harmonic_wavenumbers_cm⁻¹": "26 82 120 128 148 170 184 200 209 310 368 445 479 481 572 632 659 675 753 826 848 858 1013 1240 1329 1474 1577 1586 1591 1596 3397 3471 3664 3686 3699 3704 3737 3752 3767", "B3LYP-D4_atoms_Å": "Pt 0.000 0.000 0.000; N -0.779 0.307 -1.831; O -0.186 1.340 -2.588; H -1.794 0.481 -1.772; H -0.653 -0.534 -2.412; O 0.817 -0.284 1.896; O -1.868 -0.552 0.625; O 1.875 0.506 -0.651; H 0.158 -0.234 2.613; H -2.233 0.051 1.299; H 1.861 1.026 -1.478; H -0.352 2.166 -2.094; H 1.255 -1.149 1.995; H -1.885 -1.445 1.018; H 2.364 1.042 0.001", "its_clusters_with_outer_waters": [{"hydrogen_bonds_given_to_the_outer_waters": 8, "hydrogen_bonds_taken_from_them": 3, "ωB97M-V_charge_on_them_e": 0.66, "B3LYP-D4_bonds_to_the_centre_Å": {"amine N of NH₂OH": [2.018], "H₂O": [2.034, 2.056, 2.083]}, "ωB97M-V_chemical_potential_less_that_with_no_outer_waters_kJ_per_mol": -58.5}], "the_first_cluster's_B3LYP-D4_atoms_Å": "Pt 0.000 0.000 0.000; N -0.576 -0.490 -1.871; O -1.301 0.498 -2.585; H -1.169 -1.329 -1.839; H 0.258 -0.706 -2.459; O 0.567 0.545 1.929; O -1.741 -0.839 0.634; O 1.753 0.793 -0.723; H 0.040 1.361 2.186; H -2.304 -0.153 1.097; H 1.613 1.727 -1.077; H -1.841 1.039 -1.916; H 0.421 -0.145 2.635; H -1.590 -1.617 1.277; H 2.438 0.867 0.006; O 2.047 0.804 -5.292; H 2.871 1.302 -5.401; H 1.405 1.447 -4.909; O -3.103 1.179 1.634; H -3.861 1.125 2.236; H -2.436 1.771 2.057; O -0.924 2.682 2.325; H -0.829 3.217 1.494; H -0.786 3.290 3.066; O 1.997 -0.865 -3.079; H 2.255 -0.295 -2.331; H 2.084 -0.292 -3.877; O 0.323 -1.285 3.871; H 1.189 -1.638 4.134; H -0.068 -0.935 4.688; O -0.801 3.894 -0.095; H -0.997 4.840 -0.170; H 0.007 3.738 -0.645; O 1.307 3.198 -1.674; H 2.085 3.763 -1.795; H 0.942 3.017 -2.581; O 3.296 0.900 1.419; H 2.457 0.878 1.925; H 3.692 1.764 1.614; O -1.315 -2.812 2.235; H -2.144 -3.093 2.689; H -0.753 -2.395 2.924; O 0.193 2.355 -3.969; H -0.413 2.932 -4.459; H -0.375 1.677 -3.530; O -2.674 2.071 -1.022; H -2.985 1.698 -0.171; H -2.038 2.774 -0.746; O -3.693 -3.612 3.375; H -4.141 -2.905 3.866; H -3.604 -4.335 4.017"}, {"species": "[Pt(NH₂OH)(OH)(H₂O)₂]⁺", "spin": "singlet", "spins_tried": ["singlet"], "coordination_number": 4, "shape": "square planar", "opposite_each_other": ["H₂O and OH", "H₂O and amine N of NH₂OH"], "bonds_to_the_centre": [{"donor": "amine N of NH₂OH", "B3LYP-D4_lengths_Å": [2.027], "ωB97M-V_bond_orders": [0.51]}, {"donor": "OH", "B3LYP-D4_lengths_Å": [1.99], "ωB97M-V_bond_orders": [0.54]}, {"donor": "H₂O", "B3LYP-D4_lengths_Å": [2.088, 2.101], "ωB97M-V_bond_orders": [0.29, 0.29]}], "ωB97M-V_charges_e": {"Pt": 0.85, "NH₂OH": 0.25, "H₂O, on average": 0.2, "OH": -0.5}, "the_ligands'_movable_protons_are_on": {"O on N": 1}, "most_positive_proton": {"on": "O", "ωB97M-V_charge_e": 0.451, "B3LYP-D4_bond_length_Å": 0.974}, "ωB97M-V_levels_eV": {"highest filled": -9.658, "lowest empty": 0.629}, "ωB97M-V_dipole_D": 8.52, "ωB97M-V_SMD_solvation_energy_kJ_per_mol": -335.4, "CCSD_T1_diagnostic": 0.0158, "B3LYP-D4_zero_point_energy_kJ_per_mol": 285.4, "symmetry_number": 1, "searched": {"relaxations by the learned potential": 176, "constitutions ranked by DFT": 15, "forms that DFT began to relax": 10}, "B3LYP-D4_harmonic_wavenumbers_cm⁻¹": "59 87 110 160 164 174 198 282 300 343 426 432 566 567 613 628 743 761 785 790 944 1007 1274 1309 1547 1588 1589 1602 3045 3415 3479 3704 3713 3764 3771 3780", "B3LYP-D4_atoms_Å": "Pt 0.000 0.000 0.000; N -0.548 -1.417 1.342; O -1.847 -1.234 1.867; H -0.526 -2.351 0.910; H 0.104 -1.433 2.138; O 0.506 1.455 -1.410; O 1.865 -0.881 -0.397; O -1.783 0.818 0.337; H 1.801 -1.632 -1.014; H 1.216 2.047 -1.102; H -2.130 -0.374 1.426; H -0.248 2.037 -1.620; H -1.645 1.696 0.728; H 2.325 -1.223 0.390", "its_clusters_with_outer_waters": [{"hydrogen_bonds_given_to_the_outer_waters": 7, "hydrogen_bonds_taken_from_them": 3, "ωB97M-V_charge_on_them_e": 0.33, "B3LYP-D4_bonds_to_the_centre_Å": {"amine N of NH₂OH": [2.03], "OH": [2.015], "H₂O": [2.07, 2.082]}, "ωB97M-V_chemical_potential_less_that_with_no_outer_waters_kJ_per_mol": -42.0}], "the_first_cluster's_B3LYP-D4_atoms_Å": "Pt 0.000 0.000 0.000; N -0.324 -1.512 1.315; O -0.564 -1.051 2.639; H -1.161 -2.037 1.027; H 0.492 -2.148 1.375; O 0.299 1.614 -1.281; O 0.670 -1.260 -1.499; O -0.794 1.189 1.420; H -0.011 -1.984 -1.622; H 0.645 2.359 -0.699; H -0.729 -0.072 2.496; H -0.604 1.896 -1.630; H -0.291 2.020 1.461; H 1.559 -1.681 -1.294; O -3.053 -1.776 0.109; H -3.171 -0.796 0.138; H -3.942 -2.149 0.197; O -1.362 -2.938 -1.739; H -2.012 -2.540 -1.108; H -1.207 -3.837 -1.410; O 3.233 1.592 1.344; H 3.563 1.138 0.535; H 2.907 0.870 1.933; O -2.160 2.133 -2.060; H -2.648 1.795 -1.268; H -2.399 3.070 -2.130; O 2.387 -0.453 3.035; H 1.427 -0.391 3.181; H 2.475 -1.305 2.546; O 2.496 1.264 -2.952; H 2.319 0.557 -3.591; H 1.656 1.365 -2.449; O 2.260 -2.797 1.571; H 2.564 -3.661 1.884; H 2.644 -2.672 0.666; O 4.118 0.336 -0.985; H 5.048 0.491 -1.209; H 3.590 0.701 -1.745; O -3.191 1.020 0.237; H -2.370 1.196 0.778; H -3.928 1.426 0.718; O 1.272 3.245 0.533; H 1.657 4.108 0.317; H 2.027 2.678 0.857; O 3.071 -2.174 -0.917; H 3.491 -2.787 -1.568; H 3.577 -1.324 -0.946; O 4.137 -3.959 -2.706; H 4.014 -3.690 -3.630; H 5.095 -4.087 -2.616"}], "run_times": ["a search by a learned potential (OrbMol-v2, with a cheap continuum), with single points by B3LYP-D4 in C-PCM water in PySCF, 2 runs (3 to 18 atoms): 18 to 156 s each on 8 vCPUs (AMD EPYC).", "relaxation of the likeliest forms by B3LYP-D4 in C-PCM water, in PySCF, 2 runs (14 to 15 atoms): 283 to 407 s each on 8 vCPUs (AMD EPYC).", "a search by a learned potential (OrbMol-v2, with a cheap continuum), with single points and forces by B3LYP-D4 in C-PCM water in PySCF, 3 runs (14 to 18 atoms): 210 to 260 s each on 8 vCPUs (AMD EPYC, Intel Xeon).", "relaxation of the likeliest forms by B3LYP-D4 in C-PCM water, in PySCF (3 atoms): 17 s on 4 vCPUs (AMD EPYC).", "vibrations by B3LYP-D4 in C-PCM water, in PySCF, 2 runs (3 to 14 atoms): 5 to 356 s each on 4 vCPUs (AMD EPYC).", "def2-TZVPD single points in PySCF, in four functionals in SMD water, and in ωB97M-V also in C-PCM and a vacuum, 8 runs (3 to 15 atoms): 11 to 263 s each on 4 vCPUs (AMD EPYC).", "vibrations by B3LYP-D4 in C-PCM water, in PySCF (15 atoms): 291 s on 16 vCPUs (AMD EPYC).", "a search of outer waters by a learned potential (OrbMol-v2, with a cheap continuum), 2 runs (50 to 51 atoms): 536 to 804 s each on 32 vCPUs (AMD EPYC, Intel Xeon).", "relaxation with outer waters by B3LYP-D4 in C-PCM water, in PySCF, 2 runs (50 to 51 atoms): 566 to 1,226 s each on 16 vCPUs (AMD EPYC).", "vibrations with outer waters by B3LYP-D4 in C-PCM water, in PySCF, 4 runs (50 to 51 atoms): 1,252 to 1,452 s each on 32 vCPUs (AMD EPYC).", "def2-TZVPD single points in PySCF, in three functionals in SMD water, 2 runs (50 to 51 atoms): 660 to 900 s each on 16 vCPUs (AMD EPYC)."]}